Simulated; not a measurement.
{"formula": "FeNb3Se10", "space_group": "Pm", "property": "orbital make-up of the electronic states", "method": {"name": "r²SCAN+rVV10, with Löwdin's projections of the states", "program": "our DFT code", "known_error": "In our tests on 61 crystals, our DFT code and VASP agreed within 0.05 eV on a centre and 1 point on a share nine times in ten, but another choice of orbitals often changes a share by 10 to 60% of itself, and typically moves a centre by 0.1 eV, or by 0.3 for an early metal's d and 0.7 for a metal's p."}, "notes": ["Our DFT code projects the states on free atoms' orbitals, made orthogonal by Löwdin's method, and our own script averages over energy, so counts and shares are approximate.", "A shell's centre is the mean energy of the middle 80% of its filled states, over all its element's atoms, and its marks are the means around their 10% and 90% points. Its count includes its share of the bonds, so a formally empty shell has one too.", "Energies are from the Fermi level, and states are counted down to −12 eV, or −17 for Nb 4d and Se 4p. A shell may have gaps between its marks, so its centre is a mean and needn't be a level. Weight in a distant band can pull a mark far out, and the centre too.", "Densities of states are of both spins, and are converged to about 5%, except beside narrow peaks and in dips. Those at the Fermi level are averaged over about 0.1 eV, so beside a steep edge they take in its tail.", "The rest of the states lies in shells that aren't named, such as most elements' outer s, or in no orbital, as between the atoms. Most metals' empty p shells aren't projected on, so their neighbours' counts and shares take in part of that weight.", "These states are calculated without spin–orbit coupling, which would split Se 4p.", "The remaining notes are on the crystal's structure and ground state.", "Without a U, r²SCAN+rVV10 can turn an insulating sulfide or selenide with moments into a metal, as r²SCAN did GaV₄S₈ in our tests, though most such metals had no gap in HSE06 either.", "r²SCAN+rVV10 can give a metal moments that are too large, or that the real one lacks, and can choose the wrong order."], "caution": "The crystal's structure or ground state is in some doubt; see the notes after the results.", "structure": {"cell": {"a": 9.205, "b": 3.506, "c": 10.568, "beta": 115.05}, "sites": [["Fe", "1a", 0, 0, 0], ["Nb", "1a", 0.2751, 0, 0.5551], ["Nb", "1b", 0.0925, 0.5, 0.8252], ["Nb", "1b", 0.8316, 0.5, 0.2777], ["Se", "1a", 0.0475, 0, 0.2852], ["Se", "1a", 0.3084, 0, 0.8247], ["Se", "1a", 0.5988, 0, 0.149], ["Se", "1a", 0.7084, 0, 0.3954], ["Se", "1a", 0.8706, 0, 0.7378], ["Se", "1b", 0.059, 0.5, 0.5498], ["Se", "1b", 0.2094, 0.5, 0.0832], ["Se", "1b", 0.391, 0.5, 0.4325], ["Se", "1b", 0.5112, 0.5, 0.6775], ["Se", "1b", 0.8059, 0.5, 1.0082]], "relaxed_in": "r²SCAN+rVV10", "starting_structure": "a calculated one from the Materials Project"}, "values": {"filled_shells": {"Fe 3d": {"electrons_per_atom": 6.5, "centre_eV": -2.89, "lower_mark_eV": -4.6, "upper_mark_eV": -0.6}, "Nb 4d": {"electrons_per_atom": 4.1, "centre_eV": null, "lower_mark_eV": null, "upper_mark_eV": -0.9}, "Se 4p": {"electrons_per_atom": 4.3, "centre_eV": -3.59, "lower_mark_eV": -5.9, "upper_mark_eV": -1.4}}, "states_at_the_fermi_level_per_eV_per_atom": 0.29, "mean_states_per_eV_per_atom_in_ranges_from_the_fermi_level": {"−1.5 to 0 eV": 0.4, "−0.3 to 0 eV": 0.3, "0 to 0.3 eV": 0.24, "0 to 1.5 eV": 0.46}, "shares_at_the_fermi_level_percent": {"Se 4p": 47, "Nb 4d": 34, "Fe 3d": 14, "the rest": 4}, "states_at_the_fermi_level_per_eV_per_atom_of_its_element": {"Fe 3d": 0.56, "Nb 4d": 0.47, "Se 4p": 0.19}}, "ground_state": {"method": "r²SCAN+rVV10", "program": "our DFT code", "energy_above_hull_meV_per_atom": 17, "magnetic_order": "ferrimagnetic", "kind_of_order_is_decided_in_this_method": false}, "notes_on_the_results": {"notes": ["Part of Nb 4d lies far down, among the s bands, which pull its lower mark down to −9.2 eV, and can pull its centre too, which comes out at −3.40 eV, so neither is given as a value.", "Within 1.5 eV of the Fermi level the density of states, per eV and atom and averaged over about 0.1 eV, is highest (0.98) at the upper end of that range. Within 1.5 eV of the Fermi level it is lowest (0.20) at +0.35 eV.", "The remaining notes are on the crystal's structure and ground state.", "The magnetic order is undecided, since the lowest states are too close to rank with confidence."]}, "run_times": {"this_property": ["Our DFT code, r²SCAN+rVV10 single point with density of states (14 atoms, 200 k-points, 1,064-point k-mesh for the density of states, spin-polarised): 7.3 min on 16 vCPUs (AMD EPYC)."]}}